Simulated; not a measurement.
{"formula": "Cd2SiO4", "space_group": "Fddd", "property": "orbital make-up of the electronic states", "method": {"name": "r²SCAN, with Löwdin's projections of the states", "program": "our DFT code", "known_error": "In our tests on 61 crystals, our DFT code and VASP agreed within 0.05 eV on a centre and 1 point on a share nine times in ten, but another choice of orbitals often changes a share by 10 to 60% of itself, and typically moves a centre by 0.1 eV, or by 0.3 for an early metal's d and 0.7 for a metal's p."}, "notes": ["Our DFT code projects the states on free atoms' orbitals, made orthogonal by Löwdin's method, and our own script averages over energy, so counts and shares are approximate.", "A shell's centre is the mean energy of the middle 80% of its filled states, over all its element's atoms, and its marks are the means around their 10% and 90% points. Its count includes its share of the bonds, so a formally empty shell has one too.", "What a shell has below the lowest energy that is counted, as in the 2s bands of N, O and F, is left out, so its count can be short.", "In our tests against measurement (in arXiv:1505.05245 and arXiv:2007.11150), r²SCAN put the d states of Zn and Cd 1.6 to 3.2 eV too high.", "Energies are from the valence-band top, and states are counted down to −12 eV, or −17 for Cd 4d. A shell may have gaps between its marks, so its centre is a mean and needn't be a level. Weight in a distant band can pull a mark far out, and the centre too.", "The shares of the highest filled and the lowest empty state are means over any states that are degenerate with them. Those within 0.3 eV can differ, since a flatter band nearby can outweigh that state.", "The remaining notes are on the crystal's structure and ground state.", "The gap of an oxide of Zn, Cd, In or tetravalent Sn in r²SCAN is often half the real one."], "caution": "Some of these results are doubtful; see the notes after them.", "values": {"filled_shells": {"Cd 4d": {"electrons_per_atom": 9.9, "centre_eV": -6.36, "lower_mark_eV": -7.0, "upper_mark_eV": -4.5}, "Si 3p": {"electrons_per_atom": 0.9, "centre_eV": -3.85, "lower_mark_eV": -6.6, "upper_mark_eV": -2.0}, "O 2p": {"electrons_per_atom": 5.2, "centre_eV": -2.5, "lower_mark_eV": -5.9, "upper_mark_eV": -0.4}}, "shares_within_0.3_eV_of_the_valence_band_top_percent": {"O 2p": 90, "Cd 4d": 8, "the rest": 2}, "shares_within_0.3_eV_of_the_conduction_band_bottom_percent": {"O 2p": 6, "Cd 4d": 1, "the rest": 93}, "shares_of_the_highest_filled_state_percent": {"O 2p": 91, "Cd 4d": 8, "the rest": 1}, "shares_of_the_lowest_empty_state_percent": {"O 2p": 2, "Cd 4d": 1, "the rest": 97}}, "structure": {"origin_choice": 2, "cell": {"a": 6.013, "b": 9.815, "c": 11.871}, "sites": [["Cd", "16f", 0.125, 0.4407, 0.125], ["Si", "8a", 0.125, 0.125, 0.125], ["O", "32h", 0.0306, 0.2709, 0.4488]], "relaxed_in": "r²SCAN", "starting_structure": "a calculated one from the Materials Project"}, "ground_state": {"method": "r²SCAN", "program": "our DFT code", "energy_above_hull_meV_per_atom": 0, "magnetic_order": "none"}, "notes_on_the_results": {"notes": ["The rest of the states lies in shells that aren't named, such as most elements' outer s, or in no orbital, as between the atoms. At the conduction-band bottom it is so large that the named shells are a poor description. Most metals' empty p shells aren't projected on, so their neighbours' counts and shares take in part of that weight."]}, "run_times": {"this_property": ["Our DFT code, r²SCAN single point with density of states (14 atoms, 6×6×6 k-mesh, 12×12×12 k-mesh for the density of states): 19 s on 16 vCPUs (AMD EPYC)."]}}